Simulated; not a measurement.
{"formula": "Hg2CdO2(SO4)", "space_group": "P-1", "property": "effective masses", "method": {"name": "r²SCAN without spin–orbit coupling or phonons, as the bare bands' conductivity masses, averaged over each edge's carriers at 300 K", "program": "The DFT code and BoltzTraP2 26.3.1", "known_error": "In our tests against HSE06 with spin–orbit coupling, r²SCAN's mean masses were 8% off for the electrons of 12 semiconductors and 13% off for the holes of nine, which were mostly too light."}, "notes": ["A carrier's mass is the harmonic mean over directions.", "The distance to the next band is the least at one k-point, among the states within 0.1 eV of the edge.", "Coordinates of k are in the reciprocal axes of the conventional cell.", "The remaining notes are on the crystal's structure and ground state.", "The gap of an oxide of Zn, Cd, In or tetravalent Sn in r²SCAN is often half the real one."], "values": {"electron_mass_mₑ": 0.49, "electron_masses_by_direction_mₑ": {"at 5° from a": 0.36, "at 21° from [01−1]": 0.5, "at 19° from [1−1−1]": 0.76}, "electron_density_of_states_mass_mₑ": 0.51, "effective_density_of_conduction_states_at_300_K_per_cm3": 9e+18, "conduction_bottom_at": "Γ", "distance_to_the_next_conduction_band_eV": 1.83, "hole_mass_mₑ": 2.1, "hole_masses_by_direction_mₑ": {"at 4° from a": 1.6, "at 3° from the normal to the ac plane": 1.9, "at 11° from the normal to the ab plane": 3.8}, "hole_density_of_states_mass_mₑ": 2.2, "effective_density_of_valence_states_at_300_K_per_cm3": 8.3e+19, "valence_top_at": "zone-boundary point k = (0, 0, 0.5)", "distance_to_the_next_valence_band_eV": 0.41}, "structure": {"cell": {"a": 6.803, "b": 7.216, "c": 7.41, "alpha": 73.37, "beta": 66.46, "gamma": 63.3}, "sites": [["Hg", "2i", 0.1577, 0.3605, 0.2851], ["Hg", "2i", 0.3401, 0.6358, 0.7162], ["Cd", "2i", 0.3313, 0.1297, 0.7226], ["S", "2i", 0.2066, 0.8661, 0.195], ["O", "2i", 0.0352, 0.104, 0.6753], ["O", "2i", 0.1478, 0.4703, 0.7644], ["O", "2i", 0.2069, 0.0645, 0.0617], ["O", "2i", 0.3059, 0.691, 0.0806], ["O", "2i", 0.3439, 0.8203, 0.3274], ["O", "2i", 0.4508, 0.2015, 0.3636]], "relaxed_in": "r²SCAN", "starting_structure": "a measured one from the Crystallography Open Database"}, "ground_state": {"method": "r²SCAN", "program": "dft", "energy_above_hull_meV_per_atom": 0, "magnetic_order": "none"}, "run_times": {"this_property": ["r²SCAN single point with band energies, 5 runs (20 atoms, 36 k-points): from 15 s (bands at 106 k-points) to 23 s (bands at 320 k-points) on 16 vCPUs (AMD EPYC), summing to 99 s.", "BoltzTraP2, band interpolation and Boltzmann transport (20 atoms, 4 bands, 625 irreducible k-points): 8 s on 4 vCPUs (Intel Xeon).", "Together these used 27 vCPU-minutes."]}}